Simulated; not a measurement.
{"formula": "C26H22N2O10S2", "space_group": "P-1", "property": "refractive index and optical absorption", "method": {"name": "r²SCAN+rVV10 by independent particles, moved to HSE06's gap, without excitons, local fields, phonons or spin–orbit coupling", "program": "dft", "known_error": "In our tests on three crystals of molecules or rare-gas atoms the refractive index was 6 to 9% too high, partly because their relaxed cells are denser than the measured ones."}, "notes": ["Local fields, which are strong in a molecule or a molecular ion, would lower the index most along its bonds, and can halve the birefringence, though they hardly changed a carbonate's.", "The onsets rest on HSE06's gap, which is too narrow in such crystals, and leave out excitons, which lower a real edge and so take back much of that error, or reverse it. In our two tests, that gap lay 0.3 and 0.4 eV above the measured edge of absorption.", "Coordinates of k are in the reciprocal axes of the conventional cell.", "The remaining notes are on the crystal's structure and ground state.", "In a crystal of molecules, the gap in r²SCAN+rVV10 was typically 35 to 45% narrower than by G₀W₀ in our tests."], "structure": {"cell": {"a": 7.289, "b": 7.767, "c": 11.084, "alpha": 86.52, "beta": 88.38, "gamma": 70.46}, "sites": [["C", "2i", 0.0023, 0.0823, 0.4788], ["C", "2i", 0.0514, 0.2943, 0.3182], ["C", "2i", 0.0848, 0.1136, 0.3626], ["C", "2i", 0.1199, 0.3282, 0.2054], ["C", "2i", 0.1939, 0.971, 0.2911], ["C", "2i", 0.2579, 0.0124, 0.1792], ["C", "2i", 0.2541, 0.8268, 0.8872], ["C", "2i", 0.281, 0.9501, 0.7976], ["C", "2i", 0.3364, 0.6399, 0.8727], ["C", "2i", 0.3848, 0.8883, 0.6928], ["C", "2i", 0.4115, 0.3686, 0.4295], ["C", "2i", 0.4447, 0.5763, 0.7696], ["C", "2i", 0.468, 0.7004, 0.6791], ["H", "2i", 0.0308, 0.5914, 0.6296], ["H", "2i", 0.0612, 0.7971, 0.4697], ["H", "2i", 0.0979, 0.4648, 0.1662], ["H", "2i", 0.1657, 0.8748, 0.9664], ["H", "2i", 0.2274, 0.8288, 0.3216], ["H", "2i", 0.2657, 0.2116, 0.0516], ["H", "2i", 0.3136, 0.5433, 0.9411], ["H", "2i", 0.344, 0.9101, 0.1198], ["H", "2i", 0.339, 0.2833, 0.5846], ["H", "2i", 0.4032, 0.9834, 0.6222], ["H", "2i", 0.4911, 0.5692, 0.242], ["O", "2i", 0, 0.2273, 0.8795], ["O", "2i", 0.1871, 0.284, 0.7045], ["O", "2i", 0.3043, 0.526, 0.437], ["O", "2i", 0.3328, 0.2175, 0.9047], ["O", "2i", 0.4295, 0.2382, 0.5162], ["N", "2i", 0.2191, 0.1876, 0.1388], ["S", "2i", 0.1909, 0.1883, 0.8226]], "relaxed_in": "r²SCAN+rVV10", "starting_structure": "a measured one from the Crystallography Open Database"}, "values": {"refractive_index_at_long_wavelengths": 1.83, "electronic_permittivity": 3.36, "refractive_index_at_589_nm": 1.92, "refractive_index_at_589_nm_by_polarisation": {"at 27° from a": 1.56, "at 34° from b": 1.95, "at 36° from c": 2.19}, "birefringence_at_long_wavelengths": 0.497, "birefringence_at_589_nm": 0.633, "abbe_number": 11, "onset_of_direct_absorption_at_1_per_μm_eV": 3.37, "onset_above_band_gap_eV": 0.05, "onset_of_direct_absorption_at_10_per_μm_eV": 3.37, "direct_absorption_at_589_nm_per_μm": 0, "efficiency_of_an_ideal_solar_cell_0.5_μm_thick_by_direct_absorption_percent": 1.8}, "ground_state": {"method": "r²SCAN+rVV10", "program": "dft", "energy_above_hull_meV_per_atom": 207, "magnetic_order": "none"}, "notes_on_the_results": {"notes": ["Every transition is moved up by 0.69 eV, which makes the least direct gap 3.37 eV, as in HSE06. The band gap in HSE06 is 3.32 eV, and without phonons nothing is absorbed between the two.", "The transition across r²SCAN+rVV10's least direct gap, at the zone-boundary point k = (0.5, 0, 0.5), is allowed: its Kane energy 2|p|²/m is 1.29 eV, as a mean over polarisations.", "Some polarisation reaches 1 per μm at 3.37 eV, and at 3.67 eV all of them do, a spread of 0.31 eV. The first polarisation lies at 34° from c and the last at 32° from c, 65° apart.", "Up to 10 eV, the mean ε₂, smoothed by 0.1 eV, has 7 peaks, of which the lowest in energy and the most prominent are 4.7 at 3.4 eV, 1.2 at 4.5 eV, 3.2 at 5.2 eV and 3.7 at 5.9 eV."]}, "run_times": {"this_property": ["HSE06 single point with band energies (62 atoms, 18 k-points, bands at 6 k-points): 40 s on 32 vCPUs (Intel Xeon).", "r²SCAN+rVV10 single point with independent-particle optics (62 atoms, 32 k-points, 250 bands, k·p interpolation between the k-points): 81 s on 16 vCPUs (Intel Xeon).", "r²SCAN+rVV10 single point with independent-particle optics (62 atoms, 32 k-points, 1 k-point for the optics, 86 empty bands): 18 s on 16 vCPUs (AMD EPYC).", "Together these used 48 vCPU-minutes."]}}